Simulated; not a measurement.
{"series": "Responses to fields and strains: Hf0.5Zr0.5O2 with n Ba on cation sites and n anion vacancies, in a cell of 32 formula units, as a (111) film at -2% strain", "what_changes": "the number n", "about": "These values are gathered from the members' own records, and the series may have further members that aren't given here. A pair of members is compared in the methods that have both. The methods disagree on it if two put it in opposite orders, each by more than any stated margin, and it's otherwise too close to tell if one is within that margin. Signs are counted likewise. A percentage is null where the mean size is within the margin. Agreement between methods doesn't show that they're right.", "quantities": [{"quantity": "the polar phase's static permittivity normal to the film", "methods_and_checks": ["DFT, for one domain at 0 K, from structures that the learned potential PET-MAD proposed. Each functional has its own relaxations. Against measurements, the static permittivity of stress-free cells in r²SCAN+rVV10 had errors of −31 to +145% (8 values) in HfO2 and its alloys and −11 to +27% (6 values) in ZrO2 and its alloys."], "members": [{"member": "n = 0 (Hf16Zr16O64)", "r²SCAN+rVV10": 23.0, "r²SCAN": 23.8, "PBEsol": 24.4, "LDA": 22.9}, {"member": "n = 1 (Zr16Hf15BaO63)", "r²SCAN+rVV10": 23.6, "r²SCAN": 24.5, "PBEsol": 25.0, "LDA": 23.4}, {"member": "n = 2 (Hf15Zr15Ba2O62)", "r²SCAN+rVV10": 25.4, "r²SCAN": 27.0, "PBEsol": 29.2, "LDA": 24.7}], "agreement": {"margin": 0.2, "all methods": {"on_each_member's_sign": {"agree": 3, "disagree": 0}, "on_each_pair's_order": {"agree": 3, "disagree": 0}}, "r²SCAN against r²SCAN+rVV10": {"on_each_member's_sign": {"agree": 3, "disagree": 0}, "on_each_pair's_order": {"agree": 3, "disagree": 0}, "mean_difference": 1.1, "mean_absolute_difference_as_percent_of_the_mean_size": 4.6, "mean_absolute_difference_in_changes_between_members_as_percent_of_their_mean_size": 33.3}, "PBEsol against r²SCAN+rVV10": {"on_each_member's_sign": {"agree": 3, "disagree": 0}, "on_each_pair's_order": {"agree": 3, "disagree": 0}, "mean_difference": 2.2, "mean_absolute_difference_as_percent_of_the_mean_size": 9.2, "mean_absolute_difference_in_changes_between_members_as_percent_of_their_mean_size": 100.0}, "LDA against r²SCAN+rVV10": {"on_each_member's_sign": {"agree": 3, "disagree": 0}, "on_each_pair's_order": {"agree": 3, "disagree": 0}, "mean_difference": -0.333, "mean_absolute_difference_as_percent_of_the_mean_size": 1.4, "mean_absolute_difference_in_changes_between_members_as_percent_of_their_mean_size": 25.0}}}, {"quantity": "the polar phase's e33, in C/m²", "methods_and_checks": ["DFT, for one domain at 0 K, from structures that the learned potential PET-MAD proposed. Each functional has its own relaxations. Signs are for an axis along the polarisation, as counted from the fluorite structure. This quantity wasn't checked against measurements in HfO2 or ZrO2."], "members": [{"member": "n = 0 (Hf16Zr16O64)", "r²SCAN+rVV10": -1.94, "r²SCAN": -1.72, "PBEsol": -1.85, "LDA": -2.11}, {"member": "n = 1 (Zr16Hf15BaO63)", "r²SCAN+rVV10": -2.13, "r²SCAN": -1.82, "PBEsol": -2.03, "LDA": -2.45}, {"member": "n = 2 (Hf15Zr15Ba2O62)", "r²SCAN": -2.14, "PBEsol": -2.83, "LDA": -2.71}]}, {"quantity": "the polar phase's d33 with its plane clamped, in pm/V", "methods_and_checks": ["DFT, for one domain at 0 K, from structures that the learned potential PET-MAD proposed. Each functional has its own relaxations. Signs are for an axis along the polarisation, as counted from the fluorite structure. This quantity wasn't checked against measurements in HfO2 or ZrO2."], "members": [{"member": "n = 0 (Hf16Zr16O64)", "r²SCAN+rVV10": -3.1, "r²SCAN": -3.34, "PBEsol": -3.06, "LDA": -2.74}, {"member": "n = 1 (Zr16Hf15BaO63)", "r²SCAN+rVV10": -3.84, "r²SCAN": -4.21, "PBEsol": -3.93, "LDA": -3.66}, {"member": "n = 2 (Hf15Zr15Ba2O62)", "r²SCAN": -11.79, "PBEsol": -18.96, "LDA": -7.69}]}, {"quantity": "the tetragonal phase's static permittivity normal to the film, with its fourfold axis at about 55° to the film's normal", "methods_and_checks": ["DFT, for one domain at 0 K, from structures that the learned potential PET-MAD proposed. Each functional has its own relaxations. Against measurements, the static permittivity of stress-free cells in r²SCAN+rVV10 had errors of −31 to +145% (8 values) in HfO2 and its alloys and −11 to +27% (6 values) in ZrO2 and its alloys."], "members": [{"member": "n = 0 (Hf16Zr16O64)", "note": "In every method the tetragonal cell has distorted with the cell's own period, and only 0% of the Hf and Zr that could have eight bonds keep them. That can halve its permittivity.", "r²SCAN+rVV10": 19.4, "r²SCAN": 19.0, "PBEsol": 19.4, "LDA": 20.4}, {"member": "n = 1 (Zr16Hf15BaO63)", "note": "In every method the tetragonal cell has distorted with the cell's own period, and only 22 to 52% of the Hf and Zr that could have eight bonds keep them. That can halve its permittivity.", "r²SCAN+rVV10": 29.6, "r²SCAN": 28.6, "PBEsol": 28.2, "LDA": 31.6}, {"member": "n = 2 (Hf15Zr15Ba2O62)", "note": "In every method the tetragonal cell has distorted with the cell's own period, and only 18 to 27% of the Hf and Zr that could have eight bonds keep them. That can halve its permittivity.", "r²SCAN+rVV10": 26.1, "r²SCAN": 26.4, "PBEsol": 27.2, "LDA": 27.0}], "agreement": {"margin": 0.3, "all methods": {"on_each_member's_sign": {"agree": 3, "disagree": 0}, "on_each_pair's_order": {"agree": 3, "disagree": 0}}, "r²SCAN against r²SCAN+rVV10": {"on_each_member's_sign": {"agree": 3, "disagree": 0}, "on_each_pair's_order": {"agree": 3, "disagree": 0}, "mean_difference": -0.367, "mean_absolute_difference_as_percent_of_the_mean_size": 2.3, "mean_absolute_difference_in_changes_between_members_as_percent_of_their_mean_size": 12.7}, "PBEsol against r²SCAN+rVV10": {"on_each_member's_sign": {"agree": 3, "disagree": 0}, "on_each_pair's_order": {"agree": 3, "disagree": 0}, "mean_difference": -0.1, "mean_absolute_difference_as_percent_of_the_mean_size": 3.3, "mean_absolute_difference_in_changes_between_members_as_percent_of_their_mean_size": 24.5}, "LDA against r²SCAN+rVV10": {"on_each_member's_sign": {"agree": 3, "disagree": 0}, "on_each_pair's_order": {"agree": 3, "disagree": 0}, "mean_difference": 1.3, "mean_absolute_difference_as_percent_of_the_mean_size": 5.2, "mean_absolute_difference_in_changes_between_members_as_percent_of_their_mean_size": 10.8}}}, {"quantity": "the monoclinic phase's static permittivity normal to the film, with its long axis (when stress-free) at about 55° to the film's normal, its twofold axis at about 55° to the film's normal and the normal within its acute angle", "methods_and_checks": ["DFT, for one domain at 0 K, from structures that the learned potential PET-MAD proposed. Each functional has its own relaxations. Against measurements, the static permittivity of stress-free cells in r²SCAN+rVV10 had errors of −31 to +145% (8 values) in HfO2 and its alloys and −11 to +27% (6 values) in ZrO2 and its alloys."], "members": [{"member": "n = 0 (Hf16Zr16O64)", "note": "In every method the monoclinic cell lies 35 to 40% of the way from the pure phase to the tetragonal phase, so its permittivity can be far from an undistorted one's.", "r²SCAN+rVV10": 20.2, "r²SCAN": 20.4, "PBEsol": 20.9, "LDA": 20.4}, {"member": "n = 2 (Hf15Zr15Ba2O62)", "r²SCAN+rVV10": 19.7, "r²SCAN": 20.4, "PBEsol": 20.9, "LDA": 19.7}], "agreement": {"margin": 0.2, "all methods": {"on_each_member's_sign": {"agree": 2, "disagree": 0}, "on_each_pair's_order": {"agree": 0, "disagree": 0, "too_close_to_tell": 1}}, "r²SCAN against r²SCAN+rVV10": {"on_each_member's_sign": {"agree": 2, "disagree": 0}, "on_each_pair's_order": {"agree": 0, "disagree": 0, "too_close_to_tell": 1}, "mean_difference": 0.45, "mean_absolute_difference_as_percent_of_the_mean_size": 2.3, "mean_absolute_difference_in_changes_between_members_as_percent_of_their_mean_size": 100.0}, "PBEsol against r²SCAN+rVV10": {"on_each_member's_sign": {"agree": 2, "disagree": 0}, "on_each_pair's_order": {"agree": 0, "disagree": 0, "too_close_to_tell": 1}, "mean_difference": 0.95, "mean_absolute_difference_as_percent_of_the_mean_size": 4.8, "mean_absolute_difference_in_changes_between_members_as_percent_of_their_mean_size": 100.0}, "LDA against r²SCAN+rVV10": {"on_each_member's_sign": {"agree": 2, "disagree": 0}, "on_each_pair's_order": {"agree": 1, "disagree": 0}, "mean_difference": 0.1, "mean_absolute_difference_as_percent_of_the_mean_size": 0.5, "mean_absolute_difference_in_changes_between_members_as_percent_of_their_mean_size": 40.0}}}]}